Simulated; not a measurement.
{"formula": "SrMnCl5", "space_group": "C2/c", "property": "orbital make-up of the electronic states", "method": {"name": "r²SCAN+U+rVV10 (U = 1.7 eV on Mn), with Löwdin's projections of the states", "program": "our DFT code", "known_error": "In our tests on eleven compounds of Cr to Ni, VASP's U, which acts on other orbitals than our DFT code's, gave the d states 1 to 9 points more of the valence edge, in one made the lowest empty state another band's, and moved the d states' centre up by up to 0.4 eV and the anion's p down by up to 0.6 in the five where those were compared, while another choice of orbitals often changes a share by 10 to 60% of itself."}, "notes": ["Our DFT code projects the states on free atoms' orbitals, made orthogonal by Löwdin's method, and our own script averages over energy, so counts and shares are approximate.", "A shell's centre is the mean energy of the middle 80% of its filled states, over all its element's atoms, and its marks are the means around their 10% and 90% points. Its count includes its share of the bonds, so a formally empty shell has one too.", "Energies are from the valence-band top, and states are counted down to −12 eV, or −17 for Cl 3p. A shell may have gaps between its marks, so its centre is a mean and needn't be a level. Weight in a distant band can pull a mark far out, and the centre too.", "The U lowers the filled states of the shell that it acts on and raises the empty ones, so these figures depend on its size.", "The shares of the highest filled and the lowest empty state are means over any states that are degenerate with them. Those within 0.3 eV can differ, since a flatter band nearby can outweigh that state.", "The rest of the states lies in shells that aren't named, such as most elements' outer s, or in no orbital, as between the atoms. Most metals' empty p shells aren't projected on, so their neighbours' counts and shares take in part of that weight.", "The empty d shell of Sr is projected on for the shares, and not for the counts.", "The d shell of Sr is wide enough to take in part of the neighbours' states, so its weight in the filled states can be too high.", "The remaining notes are on the crystal's structure and ground state.", "In our tests on five chlorides and bromides, the gap in r²SCAN with a U was up to 1.5 eV too narrow.", "r²SCAN+U+rVV10 can choose the wrong magnetic order, or give one to a crystal that really has none."], "caution": "The crystal's structure or ground state is in some doubt; see the notes after the results.", "values": {"filled_shells": {"Mn 3d": {"electrons_per_atom": 5.1, "centre_eV": -3.46, "lower_mark_eV": -4.5, "upper_mark_eV": -1.1}, "Cl 3p": {"electrons_per_atom": 5.6, "centre_eV": -1.78, "lower_mark_eV": -3.5, "upper_mark_eV": -0.5}}, "shares_within_0.3_eV_of_the_valence_band_top_percent": {"Cl 3p": 87, "Mn 3d": 11, "Sr 4d": 1, "the rest": 1}, "shares_within_0.3_eV_of_the_conduction_band_bottom_percent": {"Cl 3p": 57, "Mn 3d": 39, "Sr 4d": 1, "the rest": 3}, "shares_of_the_highest_filled_state_percent": {"Cl 3p": 78, "Mn 3d": 20, "the rest": 2}, "shares_of_the_lowest_empty_state_percent": {"Cl 3p": 55, "Mn 3d": 41, "Sr 4d": 1, "the rest": 3}}, "structure": {"cell": {"a": 8.827, "b": 9.382, "c": 9.551, "beta": 109.96}, "sites": [["Sr", "4e", 0, 0.0708, 0.25], ["Mn", "4c", 0.25, 0.25, 0], ["Cl", "4e", 0, 0.7669, 0.25], ["Cl", "8f", 0.0814, 0.3279, 0.1177], ["Cl", "8f", 0.2096, 0.0142, 0.0564]], "relaxed_in": "r²SCAN+U+rVV10 (U = 1.7 eV on Mn)", "starting_structure": "a calculated one from the Alexandria database"}, "ground_state": {"method": "r²SCAN+U+rVV10", "program": "our DFT code", "energy_above_hull_meV_per_atom": 50, "magnetic_order": "antiferromagnetic"}, "notes_on_the_results": {"notes": ["The remaining notes are on the crystal's structure and ground state.", "The electrons with a U may settle in several states, and this is the lowest that a search found in this cell."]}, "run_times": {"this_property": ["Our DFT code, r²SCAN+U+rVV10 single point with density of states, 2 runs (28 atoms, 3×3×3 k-mesh, 294-point k-mesh for the density of states, spin-polarised): 3.5 to 4.6 min each on 16 vCPUs.", "Of these, the runs added for the analysis of the shells (methods run: r²SCAN+U+rVV10) used 74 vCPU-minutes.", "Of these, the runs added for the analysis of the band edges (methods run: r²SCAN+U+rVV10) used 55 vCPU-minutes.", "A calculation may also rest on runs that weren't added for it."]}}